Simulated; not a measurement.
{"formula": "CsKMg2P2", "space_group": "P4mm", "property": "band gap", "method": {"name": "HSE06, without phonons or spin–orbit coupling, but for the values that name the coupling", "program": "dft", "known_error": "In our tests on 150 semiconductors to which it gave 1 to 4 eV, HSE06 missed the measured gap by 0.3 eV on average, and was up to about 1 eV too narrow in ionic ones."}, "values": {"band_gap_eV": 2.26, "gap_type": "indirect", "valence_top_at": "Z", "conduction_bottom_at": "Γ", "least_direct_gap_eV": 2.35, "least_direct_gap_at": "Γ", "band_gap_with_spin_orbit_eV": 2.23}, "structure": {"cell": {"a": 4.46, "c": 8.117}, "sites": [["Cs", "1a", 0, 0, 0], ["K", "1b", 0.5, 0.5, 0.2922], ["Mg", "2c", 0.5, 0, 0.6261], ["P", "1a", 0, 0, 0.4525], ["P", "1b", 0.5, 0.5, 0.7949]], "relaxed_in": "r²SCAN+rVV10", "starting_structure": "a calculated one from the Open Quantum Materials Database"}, "ground_state": {"method": "r²SCAN+rVV10", "program": "dft", "energy_above_hull_meV_per_atom": 16, "band_gap_eV": 1.99, "magnetic_order": "none"}, "notes_on_the_results": {"notes": ["The gap with spin–orbit coupling is HSE06's, less the 0.03 eV that the coupling takes from the gap in r²SCAN on this structure."]}, "run_times": {"this_property": ["HSE06 single point with band energies (6 atoms, 75 k-points, bands at 5 k-points): 14 s on 16 vCPUs (Intel Xeon).", "r²SCAN single point, 2 runs (6 atoms): 5 s (75 k-points) and 7 s (216 k-points) on 4 vCPUs (Intel Xeon).", "r²SCAN single point with band energies, 4 runs (6 atoms, 75 k-points): from 5 s (bands at 9 k-points) to 13 s (bands at 80 k-points) on 4 vCPUs (Intel Xeon), summing to 34 s.", "r²SCAN+SOC single point with band energies (6 atoms, 75 k-points, with a search for the band edges over many further k-points): 12 s on 16 vCPUs (Intel Xeon).", "Together these used 10 vCPU-minutes.", "Of these, the runs added for a study of the band edges with spin–orbit coupling (methods run: r²SCAN, r²SCAN+SOC) used 6.3 vCPU-minutes.", "A calculation may also rest on runs that weren't added for it."]}}